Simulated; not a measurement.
{"formula": "Ca2TiNbO6", "space_group": "P2_1/m", "property": "band gap", "method": {"name": "HSE06, without phonons or spin–orbit coupling", "program": "dft", "known_error": "In our tests on seven magnetic oxides of Ti or V, HSE06's gap was 0.9 to 2.2 eV wider than the measured one."}, "notes": ["Whether the gap is direct is judged in the zone of the magnetic cell, which is twice as large as the crystal's primitive cell and folds its bands.", "HSE06 can hold up moments and open a false gap in a compound that is really a metal, as many with one d electron or a mixed valence are.", "The remaining notes are on the crystal's structure and ground state.", "r²SCAN+U can choose the wrong magnetic order, or give one to a crystal that really has none.", "A U can give moments to a compound with one d electron that really has none, as it does the metal SrVO₃, and VO₂, whose ions really pair."], "structure": {"cell": {"a": 5.468, "b": 7.71, "c": 5.642, "beta": 90.23}, "sites": [["Ca", "2e", 0.014, 0.25, 0.4393], ["Ca", "2e", 0.4852, 0.25, 0.9535], ["Ti", "2a", 0, 0, 0], ["Nb", "2d", 0.5, 0, 0.5], ["O", "2e", 0.5978, 0.25, 0.5305], ["O", "2e", 0.9077, 0.25, 0.0247], ["O", "4f", 0.2112, 0.0489, 0.6985], ["O", "4f", 0.3037, 0.0509, 0.2135]], "relaxed_in": "r²SCAN+U (U = 1.4 eV on Ti)", "starting_structure": "a calculated one from the Open Quantum Materials Database"}, "values": {"band_gap_eV": 1.13, "gap_type": "indirect", "least_direct_gap_eV": 1.21, "sizes_of_the_largest_moments_within_atomic_spheres_μB": {"Ti": 0.65}}, "ground_state": {"method": "r²SCAN+U", "program": "dft", "energy_above_hull_meV_per_atom": 12, "band_gap_eV": 0.43, "magnetic_order": "antiferromagnetic"}, "run_times": {"this_property": ["HSE06 single point with band energies (40 atoms, 16 k-points, bands at 6 k-points, spin-polarised): 2.8 min on 16 vCPUs (AMD EPYC)."]}}